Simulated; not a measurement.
{"formula": "Cr2RhB2", "space_group": "Immm", "property": "orbital make-up of the electronic states", "method": {"name": "r²SCAN, with Löwdin's projections of the states", "program": "our DFT code", "known_error": "In our tests on 61 crystals, our DFT code and VASP agreed within 0.05 eV on a centre and 1 point on a share nine times in ten, but another choice of orbitals often changes a share by 10 to 60% of itself, and typically moves a centre by 0.1 eV, or by 0.3 for an early metal's d and 0.7 for a metal's p."}, "notes": ["Our DFT code projects the states on free atoms' orbitals, made orthogonal by Löwdin's method, and our own script averages over energy, so counts and shares are approximate.", "A shell's centre is the mean energy of the middle 80% of its filled states, over all its element's atoms, and its marks are the means around their 10% and 90% points. Its count includes its share of the bonds, so a formally empty shell has one too.", "Energies are from the Fermi level, and states are counted down to −12 eV, or −17 for Cr 3d and B 2p. A shell may have gaps between its marks, so its centre is a mean and needn't be a level. Weight in a distant band can pull a mark far out, and the centre too.", "Densities of states are of both spins, and are converged to about 5%, except beside narrow peaks and in dips. Those at the Fermi level are averaged over about 0.1 eV, so beside a steep edge they take in its tail.", "The rest of the states lies in shells that aren't named, such as most elements' outer s, or in no orbital, as between the atoms. Most metals' empty p shells aren't projected on, so their neighbours' counts and shares take in part of that weight.", "The remaining notes are on the crystal's structure and ground state.", "r²SCAN puts the magnetic metals Cr, Fe and Co too low in energy beside many of their compounds, so one that has been made can seem unstable, most of all where that element is among its competing phases.", "r²SCAN can give a metal moments that are too large, or that the real one lacks, and can choose the wrong order."], "values": {"filled_shells": {"Cr 3d": {"electrons_per_atom": 5.0, "centre_eV": -2.12, "lower_mark_eV": -5.4, "upper_mark_eV": -0.5}, "Rh 4d": {"electrons_per_atom": 8.1, "centre_eV": -3.77, "lower_mark_eV": -6.4, "upper_mark_eV": -1.1}, "B 2p": {"electrons_per_atom": 2.6, "centre_eV": -4.71, "lower_mark_eV": -8.2, "upper_mark_eV": -1.6}}, "states_at_the_fermi_level_per_eV_per_atom": 0.46, "mean_states_per_eV_per_atom_in_ranges_from_the_fermi_level": {"−1.5 to 0 eV": 0.83, "−0.3 to 0 eV": 0.47, "0 to 0.3 eV": 0.51, "0 to 1.5 eV": 0.45}, "shares_at_the_fermi_level_percent": {"Cr 3d": 60, "Rh 4d": 22, "B 2p": 11, "the rest": 8}, "states_at_the_fermi_level_per_eV_per_atom_of_its_element": {"Cr 3d": 0.68, "Rh 4d": 0.49, "B 2p": 0.13}}, "structure": {"cell": {"a": 2.873, "b": 4.837, "c": 7.488}, "sites": [["Cr", "4i", 0, 0, 0.3046], ["Rh", "2b", 0, 0.5, 0.5], ["B", "4g", 0, 0.3277, 0]], "relaxed_in": "r²SCAN", "starting_structure": "a guess, made by putting other elements into a known structure and scaling its cell"}, "ground_state": {"method": "r²SCAN", "program": "our DFT code", "energy_above_hull_meV_per_atom": 111, "magnetic_order": "antiferromagnetic"}, "notes_on_the_results": {"notes": ["Within 1.5 eV of the Fermi level the density of states, per eV and atom and averaged over about 0.1 eV, is highest (1.09) at −1.05 eV. It stays above half of that from −1.68 to −0.38 eV, which reaches beyond those 1.5 eV. Within 1.5 eV of the Fermi level it is lowest (0.073) at +0.55 eV."]}, "run_times": {"this_property": ["Our DFT code, r²SCAN single point with density of states (5 atoms, 14×14×14 k-mesh, 26×26×26 k-mesh for the density of states, spin-polarised): 86 s on 16 vCPUs (AMD EPYC)."]}}